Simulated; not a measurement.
{"formula": "C20H14ClNO2", "space_group": "P-1", "property": "electric field gradients and quadrupole couplings", "method": {"name": "r²SCAN+rVV10", "program": "dft", "known_error": "In our tests on 74 crystals, 83 quadrupole couplings of various elements lay typically 10% from the measured ones, and within 25% four times in five, though small ones can be far off."}, "notes": ["The gradients are for atoms at rest. Vzz is the tensor's principal value of largest size. A coupling is the size of eQVzz/h, for the isotope's tabulated quadrupole moment Q (Stone, IAEA, INDC(NDS)-0833, 2021). A site's number counts its element's sites in the structure's order.", "Our tests had no ²H, and no ¹⁴N in a molecule. Where water or a CH₃, NH₃ or NH₄ group turns, a measured coupling is an average, and can be far smaller.", "The remaining notes are on the crystal's structure and ground state.", "In a crystal of molecules, the gap in r²SCAN+rVV10 was typically 35 to 45% narrower than by G₀W₀ in our tests."], "structure": {"cell": {"a": 7.216, "b": 10.661, "c": 10.425, "alpha": 74.58, "beta": 92.82, "gamma": 83.12}, "sites": [["C", "2i", 0.0252, 0.1196, 0.3376], ["C", "2i", 0.1133, -0.0077, 0.3524], ["C", "2i", 0.132, 0.221, 0.3283], ["C", "2i", 0.1618, 0.331, 0.9764], ["C", "2i", 0.1848, 0.4146, 0.8539], ["C", "2i", 0.1815, 0.1955, 0.9922], ["C", "2i", 0.223, 0.6341, 0.35], ["C", "2i", 0.2222, 0.3656, 0.7439], ["C", "2i", 0.236, 0.7099, 0.2212], ["C", "2i", 0.2201, 0.144, 0.8862], ["C", "2i", 0.2415, 0.4548, 0.6169], ["C", "2i", 0.2374, 0.2282, 0.7609], ["C", "2i", 0.2826, 0.4984, 0.3869], ["C", "2i", 0.3077, 0.9665, 0.3571], ["C", "2i", 0.3079, 0.6504, 0.1273], ["C", "2i", 0.3276, 0.1954, 0.3343], ["C", "2i", 0.3587, 0.4414, 0.291], ["C", "2i", 0.3714, 0.5169, 0.1617], ["C", "2i", 0.4147, 0.0675, 0.3479], ["C", "2i", 0.4461, 0.2998, 0.3274], ["H", "2i", 0.0277, 0.9139, 0.3611], ["H", "2i", 0.0644, 0.3202, 0.3174], ["H", "2i", 0.1258, 0.8604, 0.6649], ["H", "2i", 0.1294, 0.3697, 0.06], ["H", "2i", 0.162, 0.6808, 0.4216], ["H", "2i", 0.1749, 0.5199, 0.8403], ["H", "2i", 0.1656, 0.1298, 0.0889], ["H", "2i", 0.1868, 0.8142, 0.1921], ["H", "2i", 0.236, 0.5585, 0.6139], ["H", "2i", 0.235, 0.039, 0.8977], ["H", "2i", 0.2732, 0.2547, 0.5779], ["H", "2i", 0.3769, 0.8678, 0.3688], ["H", "2i", 0.4304, 0.4709, 0.0893], ["H", "2i", 0.4342, 0.9518, 0.6483], ["O", "2i", 0.2651, 0.1777, 0.6576], ["O", "2i", 0.3828, 0.7241, 0.6546], ["N", "2i", 0.2693, 0.4131, 0.5125], ["Cl", "2i", 0.317, 0.7432, 0.9643]], "relaxed_in": "r²SCAN+rVV10", "starting_structure": "a measured one from the Crystallography Open Database"}, "values": {"sites": {"C1": {"Vzz_1e21_V_per_m2": 3.27, "asymmetry": 0.1}, "C2": {"Vzz_1e21_V_per_m2": 3.63, "asymmetry": 0.06}, "C3": {"Vzz_1e21_V_per_m2": 3.23, "asymmetry": 0.2}, "C4": {"Vzz_1e21_V_per_m2": 2.35, "asymmetry": 0.14}, "C5": {"Vzz_1e21_V_per_m2": 3.09, "asymmetry": 0.29}, "C6": {"Vzz_1e21_V_per_m2": 3.57, "asymmetry": 0.03}, "C7": {"Vzz_1e21_V_per_m2": 2.46, "asymmetry": 0.1}, "C8": {"Vzz_1e21_V_per_m2": 1.52, "asymmetry": 0.46}, "C9": {"Vzz_1e21_V_per_m2": 2.61, "asymmetry": 0.2}, "C10": {"Vzz_1e21_V_per_m2": 2.07, "asymmetry": 0.32}, "C11": {"Vzz_1e21_V_per_m2": 3.84, "asymmetry": 0.3}, "C12": {"Vzz_1e21_V_per_m2": -3.51, "asymmetry": 0.29}, "C13": {"Vzz_1e21_V_per_m2": -2.16, "asymmetry": 0.52}, "C14": {"Vzz_1e21_V_per_m2": 3.17, "asymmetry": 0.04}, "C15": {"Vzz_1e21_V_per_m2": -3.45, "asymmetry": 0.7}, "C16": {"Vzz_1e21_V_per_m2": 2.25, "asymmetry": 0.49}, "C17": {"Vzz_1e21_V_per_m2": 2.16, "asymmetry": 0.4}, "C18": {"Vzz_1e21_V_per_m2": 2.31, "asymmetry": 0.16}, "C19": {"Vzz_1e21_V_per_m2": 3.67, "asymmetry": 0.12}, "C20": {"Vzz_1e21_V_per_m2": 4.84, "asymmetry": 0.17}, "H1": {"Vzz_1e21_V_per_m2": 2.8, "asymmetry": 0.05, "isotope": "2H", "quadrupole_coupling_size_MHz": 0.194, "highest_NQR_line_MHz": 0.148}, "H2": {"Vzz_1e21_V_per_m2": 2.87, "asymmetry": 0.05, "isotope": "2H", "quadrupole_coupling_size_MHz": 0.198, "highest_NQR_line_MHz": 0.151}, "H3": {"Vzz_1e21_V_per_m2": 2.79, "asymmetry": 0.06, "isotope": "2H", "quadrupole_coupling_size_MHz": 0.193, "highest_NQR_line_MHz": 0.147}, "H4": {"Vzz_1e21_V_per_m2": 2.92, "asymmetry": 0.07, "isotope": "2H", "quadrupole_coupling_size_MHz": 0.202, "highest_NQR_line_MHz": 0.155}, "H5": {"Vzz_1e21_V_per_m2": 2.86, "asymmetry": 0.08, "isotope": "2H", "quadrupole_coupling_size_MHz": 0.197, "highest_NQR_line_MHz": 0.152}, "H6": {"Vzz_1e21_V_per_m2": 2.82, "asymmetry": 0.06, "isotope": "2H", "quadrupole_coupling_size_MHz": 0.195, "highest_NQR_line_MHz": 0.149}, "H7": {"Vzz_1e21_V_per_m2": 2.86, "asymmetry": 0.05, "isotope": "2H", "quadrupole_coupling_size_MHz": 0.198, "highest_NQR_line_MHz": 0.151}, "H8": {"Vzz_1e21_V_per_m2": 2.88, "asymmetry": 0.07, "isotope": "2H", "quadrupole_coupling_size_MHz": 0.199, "highest_NQR_line_MHz": 0.153}, "H9": {"Vzz_1e21_V_per_m2": 2.55, "asymmetry": 0.08, "isotope": "2H", "quadrupole_coupling_size_MHz": 0.176, "highest_NQR_line_MHz": 0.135}, "H10": {"Vzz_1e21_V_per_m2": 2.87, "asymmetry": 0.07, "isotope": "2H", "quadrupole_coupling_size_MHz": 0.198, "highest_NQR_line_MHz": 0.152}, "H11": {"Vzz_1e21_V_per_m2": 2.31, "asymmetry": 0.23, "isotope": "2H", "quadrupole_coupling_size_MHz": 0.16, "highest_NQR_line_MHz": 0.129}, "H12": {"Vzz_1e21_V_per_m2": 2.88, "asymmetry": 0.06, "isotope": "2H", "quadrupole_coupling_size_MHz": 0.199, "highest_NQR_line_MHz": 0.152}, "H13": {"Vzz_1e21_V_per_m2": 2.87, "asymmetry": 0.08, "isotope": "2H", "quadrupole_coupling_size_MHz": 0.198, "highest_NQR_line_MHz": 0.153}, "H14": {"Vzz_1e21_V_per_m2": 2.86, "asymmetry": 0.03, "isotope": "2H", "quadrupole_coupling_size_MHz": 0.198, "highest_NQR_line_MHz": 0.15}, "O1": {"Vzz_1e21_V_per_m2": 13.3, "asymmetry": 0.42, "isotope": "17O", "quadrupole_coupling_size_MHz": 8.22, "highest_NQR_line_MHz": 2.38}, "O2": {"Vzz_1e21_V_per_m2": -17.9, "asymmetry": 0.26, "isotope": "17O", "quadrupole_coupling_size_MHz": 11.1, "highest_NQR_line_MHz": 3.28}, "N": {"Vzz_1e21_V_per_m2": -7.55, "asymmetry": 0.11, "isotope": "14N", "quadrupole_coupling_size_MHz": 3.73, "highest_NQR_line_MHz": 2.9}, "Cl": {"Vzz_1e21_V_per_m2": 35.0, "asymmetry": 0.1, "Vzz_axis": "towards a neighbouring C", "isotope": "35Cl", "quadrupole_coupling_size_MHz": 69.2, "highest_NQR_line_MHz": 34.7}}}, "ground_state": {"method": "r²SCAN+rVV10", "program": "dft", "energy_above_hull_meV_per_atom": 250, "magnetic_order": "none"}, "notes_on_the_results": {"notes": ["By Löwdin's projections, Cl's p orbital along the axis of Vzz holds 1.27 electrons, and the two across it 1.93 each on average. These counts move charge from anions to cations, so they compare only between sites with like neighbours, and to about 0.03 electron. In our tests such counts followed large changes of a gradient, but not always those of about 10%.", "The remaining notes are on the crystal's structure and ground state.", "Its volume ends 7% smaller than in the measured structure from which it began. The calculation leaves out thermal and zero-point expansion."]}, "run_times": {"this_property": ["r²SCAN+rVV10 single point with electric field gradients (76 atoms, 54 k-points): 36 s on 16 vCPUs (Intel Xeon).", "r²SCAN+rVV10 single point (76 atoms, 54 k-points): 68 s on 16 vCPUs (Intel Xeon).", "Together these used 28 vCPU-minutes."]}}